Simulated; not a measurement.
{"formula": "Tl2AgRhF6", "space_group": "Fm-3m", "property": "electric field gradients and quadrupole couplings", "method": {"name": "r²SCAN", "program": "dft", "known_error": "In our tests on 74 crystals, 83 quadrupole couplings of various elements lay typically 10% from the measured ones, and within 25% four times in five, though small ones can be far off."}, "notes": ["The gradients are for atoms at rest. Vzz is the tensor's principal value of largest size.", "Spin–orbit coupling is left out, which can move the gradients at and beside Tl. In our tests it moved some heavy elements' by next to nothing, and Bi's in Bi₂Se₃ by over half.", "The remaining notes are on the crystal's structure and ground state.", "r²SCAN puts Cu's and Ag's filled d levels too high, so such a compound's gap is typically 1 to 2 eV too narrow, and can close.", "With spin–orbit coupling a gap in r²SCAN is usually too narrow, so it needn't be nearer the real one than the gap without."], "values": {"sites": {"Tl": {"Vzz_1e21_V_per_m2": 0.0}, "Ag": {"Vzz_1e21_V_per_m2": 0.0}, "Rh": {"Vzz_1e21_V_per_m2": 0.0}, "F": {"Vzz_1e21_V_per_m2": 15.1, "asymmetry": 0.0, "Vzz_axis": "along ⟨100⟩ (towards a neighbouring Rh)"}}}, "structure": {"cell": {"a": 8.672}, "sites": [["Tl", "8c", 0.25, 0.25, 0.25], ["Ag", "4a", 0, 0, 0], ["Rh", "4b", 0.5, 0.5, 0.5], ["F", "24e", 0.2704, 0, 0]], "relaxed_in": "r²SCAN", "starting_structure": "a calculated one from the Alexandria database"}, "ground_state": {"method": "r²SCAN", "program": "dft", "energy_above_hull_meV_per_atom": 0, "magnetic_order": "none"}, "notes_on_the_results": {"notes": ["Among the atoms of F, Vzz lies along 3 different directions.", "By Löwdin's projections, F's p orbital along the axis of Vzz holds 1.74 electrons, and the two across it 1.94 each on average. These counts move charge from anions to cations, so they compare only between sites with like neighbours, and to about 0.03 electron. In our tests such counts followed large changes of a gradient, but not always those of about 10%."]}, "run_times": {"this_property": ["r²SCAN single point with electric field gradients (10 atoms, 6×6×6 k-mesh): 6 s on 4 vCPUs (Intel Xeon).", "r²SCAN single point (10 atoms, 6×6×6 k-mesh): 10 s on 4 vCPUs (Intel Xeon).", "Together these used 64 vCPU-seconds."]}}